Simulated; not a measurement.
{"formula": "Bi2O2S", "space_group": "C2/c", "property": "refractive index and optical absorption", "method": {"name": "r²SCAN with spin–orbit coupling, by independent particles, with the shift that would give HSE06's gap without the coupling, and without excitons, local fields or phonons", "program": "dft", "known_error": "In our tests it missed 15 measured gaps of compounds of Tl, Pb or Bi by 0.4 eV on average, mostly too low, and eight refractive indices were 4% too high."}, "notes": ["Each transition is smeared by 0.1 eV, which limits how well an onset is placed.", "The remaining notes are on the crystal's structure and ground state.", "Without spin–orbit coupling, the gap in r²SCAN of a compound of Pb, Bi or Po can be far wider than the real one, as it is in PbTe and Bi₂Te₃.", "With spin–orbit coupling a gap in r²SCAN is usually too narrow, so it needn't be nearer the real one than the gap without."], "caution": "Some of these results are doubtful; see the notes after them.", "values": {"refractive_index_at_long_wavelengths": 2.93, "electronic_permittivity": 8.6, "refractive_index_at_589_nm": 3.64, "refractive_index_at_589_nm_by_polarisation": {"along b": 3.14, "nearly perpendicular to the ab plane": 3.52, "at 3° from a": 4.21}, "birefringence_at_long_wavelengths": 0.45, "birefringence_at_589_nm": 1.073, "abbe_number": null, "onset_of_direct_absorption_at_1_per_μm_eV": 1.92, "onset_above_band_gap_eV": 0.08, "onset_of_direct_absorption_at_10_per_μm_eV": 2.19, "direct_absorption_at_589_nm_per_μm": 7.8, "efficiency_of_an_ideal_solar_cell_0.5_μm_thick_by_direct_absorption_percent": 23.1}, "structure": {"cell": {"a": 9.629, "b": 7.86, "c": 6.748, "beta": 127.72}, "sites": [["Bi", "8f", 0.1547, 0.1537, 0.1722], ["O", "8f", 0.1282, 0.091, 0.5052], ["S", "4e", 0, 0.6383, 0.25]], "relaxed_in": "r²SCAN", "starting_structure": "a calculated one from the Alexandria database"}, "ground_state": {"method": "r²SCAN", "program": "dft", "energy_above_hull_meV_per_atom": 124, "magnetic_order": "none"}, "notes_on_the_results": {"notes": ["Every transition is moved up by 0.45 eV, which without the coupling would make the least direct gap 2.24 eV, as in HSE06. The coupling narrows r²SCAN's least direct gap by 0.32 eV, to 1.47 eV, which the shift makes 1.92 eV. It narrows r²SCAN's band gap by 0.30 eV, and the same change turns the 2.14 eV in HSE06 into 1.84 eV.", "Some polarisation reaches 1 per μm at 1.92 eV, and at 2.05 eV all of them do, a spread of 0.13 eV. The first polarisation lies at 22° from a and the last at 16° from c, 89° apart.", "Up to 9 eV, the mean ε₂, smoothed by 0.1 eV, has peaks of 9.6 at 3.9 eV and 8.7 at 4.9 eV.", "Light of 589 nm lies above the direct gap, so the index there is the real part of a complex one, which we haven't tested and which can change fast with the wavelength. The mean index rises by 0.1697 from 656 to 486 nm, for an Abbe number of 15.6, which doesn't count, since the crystal absorbs at or near those wavelengths.", "Sunlight (AM1.5G) offers 18.5 mA/cm² above the band gap of 1.84 eV, of which a film 500 nm thick on a mirror, with no reflection at its front, absorbs 16.3 by direct transitions. With only the radiative loss of a perfect absorber with that gap, a film's efficiency would be 23.1%.", "Without the coupling, by the same functional and shift, absorption would reach 1 per μm at 2.24 eV, which is 0.10 eV above its band gap of 2.14 eV; the spread between polarisations would be 0.23 eV; the index at 589 nm would be 3.23; a film's efficiency would be 16.6%.", "The remaining notes are on the crystal's structure and ground state.", "The crystal lies 124 meV per atom above another structure of this formula, one from the Materials Project in space group Pnnm."]}, "run_times": {"this_property": ["r²SCAN single point, 2 runs (10 atoms): 7 s (45 k-points) and 16 s (200 k-points) on 4 vCPUs (AMD EPYC).", "HSE06 single point with band energies (10 atoms, 45 k-points, bands at 10 k-points): 20 s on 16 vCPUs (AMD EPYC).", "r²SCAN+SOC single point with band energies (10 atoms, 45 k-points, with a search for the band edges over many further k-points): 13 s on 16 vCPUs (AMD EPYC).", "r²SCAN+SOC single point with independent-particle optics (10 atoms, 80 k-points, 2,160-point k-mesh for the optics, 80 empty bands): 39 min on 16 vCPUs (AMD EPYC).", "r²SCAN single point with independent-particle optics (10 atoms, 80 k-points, 2,160-point k-mesh for the optics, 40 empty bands): 2.2 min on 16 vCPUs (AMD EPYC).", "r²SCAN single point with independent-particle optics (10 atoms, 100 k-points, 40 empty bands, k·p interpolation between the k-points): 4.9 min on 4 vCPUs (AMD EPYC).", "Together these used 11 vCPU-hours."]}}